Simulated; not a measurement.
{"formula": "YAu8Al2", "space_group": "C2/m", "property": "relaxed structure and formation energy", "method": {"name": "r²SCAN", "program": "our DFT code", "known_error": "On alloys and other crystals with few anions or none in our tests, it missed measured formation enthalpies by 0.05 eV per atom and volumes by 1.5% on average. Its competing phases and elements may have used any of our builds. Put on one zero, their energies agreed within 0.13 meV per atom in nine of ten, but about one magnetic run in fifty ended in another state."}, "notes": ["A learned potential took the relaxation's first steps, and DFT finished it. No distortion of lower symmetry was looked for, except any that an order of spins or orbitals brings, so the crystal may be unstable against one.", "The values with spin–orbit coupling rest on a further run, with no atom moved. All the others leave it out. In our tests on six compounds, our DFT code and VASP differed by 0.01 eV per atom on average in the coupling's effect on the formation energy.", "The hull is built from a list of measured and predicted phases of these elements, in the same method. Most of those were relaxed by a learned potential and then loosely by DFT, which in a few left the potential's cell as it was.", "In our tests the cohesive energies of 22 transition metals missed by 0.4 eV per atom on average, and a compound carries its elements' errors in proportion.", "The states at the Fermi level are averaged over about 0.1 eV.", "A label such as Au1 counts that element's sites, in the structure's order.", "The formation energy is relative to hcp Y (ferromagnetic in r²SCAN, unlike the real metal; the moments lower that metal by about 40 meV per Y atom), fcc Au and fcc Al.", "Our list of phases has no other structure of this formula, so none was compared."], "values": {"formation_energy_eV_per_atom": -0.426, "energy_above_hull_meV_per_atom": 40, "cohesive_energy_eV_per_atom": 3.94, "band_gap_eV": 0.0, "states_at_fermi_level_per_eV_per_atom": 0.27, "unenhanced_sommerfeld_coefficient_mJ_per_K2_per_mol_of_atoms": 0.63, "density_g_per_cm3": 14.25, "volume_Å3_per_atom": 18.21, "magnetic_order": "none", "formation_energy_with_spin_orbit_eV_per_atom": -0.442, "band_gap_with_spin_orbit_eV": 0.0, "states_at_fermi_level_with_spin_orbit_per_eV_per_atom": 0.27, "dimensions_of_bonding": 3, "is_polar": false, "nearest_neighbours_Å": {"Au–Al": 2.64, "Y–Au": 3.04}, "neighbours": {"Y": "12 Au (2 at 3.04, 4 at 3.15 and 6 at 3.18 Å) and 2 Al at 3.50 Å", "Au1": "3 Al (2 at 2.78 and 1 at 3.30 Å), 9 Au at 2.84 to 3.28 Å and 1 Y at 3.18 Å", "Au2": "3 Al (1 at 2.70 and 2 at 2.75 Å), 6 Au at 2.77 to 3.02 Å and 1 Y at 3.04 Å", "Au3": "3 Al (2 at 2.64 and 1 at 2.84 Å), 5 Au at 2.81 to 3.02 Å and 2 Y at 3.18 Å", "Au4": "1 Al at 2.64 Å, 8 Au (5 at 2.79 to 2.84 and 3 at 3.21 to 3.28 Å) and 2 Y at 3.15 Å", "Al": "10 Au (9 at 2.64 to 2.84 and 1 at 3.30 Å) and 1 Y at 3.50 Å"}, "lowest_mixture_of_other_formulas": [{"formula": "Y2Au9Al3", "space_group": "C2/c", "share_of_atoms": 0.463, "formation_energy_eV_per_atom": -0.651, "structure_is_from": "Alexandria"}, {"formula": "Au4Al", "space_group": "P2_13", "share_of_atoms": 0.413, "formation_energy_eV_per_atom": -0.212, "structure_is_from": "the Materials Project"}, {"formula": "YAu4", "space_group": "I4/m", "share_of_atoms": 0.124, "formation_energy_eV_per_atom": -0.62, "structure_is_by_analogy": true}], "energy_above_that_mixture_meV_per_atom": 40}, "structure": {"cell": {"a": 14.01, "b": 4.244, "c": 7.574, "beta": 117.19}, "sites": [["Y", "2a", 0, 0, 0], ["Au", "4i", 0.1012, 0, 0.4707], ["Au", "4i", 0.1853, 0, 0.8961], ["Au", "4i", 0.3344, 0, 0.7071], ["Au", "4i", 0.4584, 0, 0.2643], ["Al", "4i", 0.2782, 0, 0.2965]], "relaxed_in": "r²SCAN", "before_relaxation": {"source": "a calculated one from the Alexandria database", "space_group": "C2/m", "cell": {"a": 14.2, "b": 4.273, "c": 7.617, "beta": 117.15}, "sites": [["Y", "2a", 0, 0, 0], ["Au", "4i", 0.1014, 0, 0.4709], ["Au", "4i", 0.1844, 0, 0.8989], ["Au", "4i", 0.3353, 0, 0.7123], ["Au", "4i", 0.4583, 0, 0.2647], ["Al", "4i", 0.279, 0, 0.3011]]}}, "notes_on_the_results": {"notes": ["No lower state came from starting with parallel spins."]}, "run_times": {"relaxation_and_ground_state": ["The learned potential PET-MAD, first guess at the structure, which DFT may not use (11 atoms): 10 s on 4 vCPUs (AMD EPYC).", "Our DFT code, r²SCAN single point, 2 runs (11 atoms): 23 s (48 k-points, spin-polarised) and 26 s (200 k-points, light settings) on 4 vCPUs (Intel Xeon).", "Our DFT code, r²SCAN single point, 3 runs (11 atoms): from 6 s to 19 s (both of those: 200 k-points, spin-polarised, light settings) on 16 vCPUs, summing to 38 s.", "Our DFT code, r²SCAN relaxation, 2 runs (11 atoms): 12 s (200 k-points, 9 steps) and 68 s (480 k-points, 5 steps) on 16 vCPUs.", "Our DFT code, r²SCAN single point with band energies (11 atoms, 240 k-points, bands at 335 k-points): 13 s on 16 vCPUs (AMD EPYC).", "Our DFT code, r²SCAN single point with density of states (11 atoms, 108 k-points, 864-point k-mesh for the density of states): 13 s on 16 vCPUs (Intel Xeon).", "Our DFT code, r²SCAN+SOC single point with density of states (11 atoms, 108 k-points, 864-point k-mesh for the density of states): 28 s on 16 vCPUs (AMD EPYC).", "Together these used 50 vCPU-minutes."]}}